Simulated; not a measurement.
{"formula": "La3AgSiS7", "space_group": "P6_3", "property": "surface energy and band edges", "of": {"face": "(1 0 -1 1)", "terminations": ["half a plane of La2S2, with S at 0.20 Å beneath it as cut", "half a plane of La2S2, with LaS at 0.70 Å beneath it as cut"]}, "method": {"name": "r²SCAN on a slab", "program": "dft"}, "notes": ["The cut leaves half of one plane on each side, and a face that ends in a whole plane can have very different values.", "The cut breaks 15.0 La–S (2.92 to 3.15 Å) and 0.9 Ag–Ag (2.91 Å) bonds per nm², for the two new faces together.", "The Ag–Ag pairs were taken for bonds by their distances alone. Here those atoms are at most weakly bonded to each other, so those pairs are better read as contacts.", "The slab's two sides differ, so its energy and stress are their means, and any pair of numbers is in the order of the terminations.", "The slab is bare and stoichiometric. A learned potential (PET-OMat) chose its cut.", "The remaining notes are on the crystal's structure and ground state.", "r²SCAN puts Cu's and Ag's filled d levels too high, so such a compound's gap is typically 0.6 to 1.1 eV too narrow, and can close."], "caution": "Some of these results are doubtful; see the notes after them.", "values": {"mean_surface_energy_J_per_m2": null, "ionisation_energy_eV": null, "electron_affinity_eV": null}, "structure": {"cell": {"a": 10.497, "c": 5.817}, "sites": [["Ag", "2a", 0, 0, 0], ["La", "6c", 0.121, 0.3596, 0.0363], ["Si", "2b", "1/3", "2/3", 0.6251], ["S", "2b", "1/3", "2/3", 0.2638], ["S", "6c", 0.0868, 0.2637, 0.5243], ["S", "6c", 0.1194, 0.5935, 0.7659]], "relaxed_in": "r²SCAN", "starting_structure": "a measured one from the Crystallography Open Database", "slab": {"atoms": 120, "thickness_A": 24.5, "surface_cell": {"a": 10.5, "b": 12.0, "gamma": 64.1}}}, "ground_state": {"method": "r²SCAN", "program": "dft", "energy_above_hull_meV_per_atom": 0, "magnetic_order": "none"}, "notes_on_the_results": {"notes": ["As cut, the slab has an electric field inside, from a polar cut or from charge that passes between its sides, and it wasn't relaxed. Another termination of this face needn't have one. Such a field tilts a slab's levels, and makes its energy depend on its thickness. So its figures are unreliable, and none is given as a value."], "on_the_method": {"known_error": "None applies, since it gives no value."}}, "run_times": {"this_property": ["The learned potential PET-OMat, first guess at the structure, which DFT may not use (24 atoms): 8 s on 4 vCPUs (Intel Xeon).", "The learned potential PET-OMat, screening and relaxations of candidate slabs, 4 runs (at most 128 atoms): from 48 s (1 face) to 4.6 min (13 faces) on 16 vCPUs, summing to 8.3 min.", "r²SCAN relaxation in a fixed cell, 10 runs (cell with vacuum): from 36 s (48 atoms, 3 k-points, 6 steps) to 4.6 min (120 atoms, 4 k-points, 9 steps) on 16 vCPUs (AMD EPYC), summing to 15 min.", "r²SCAN single point, 24 runs: from 16 s (48 atoms, 3 k-points, cell with vacuum) to 12 min (120 atoms, 30 k-points, cell with vacuum) on 16 vCPUs (AMD EPYC), summing to 34 min.", "r²SCAN single point, 4 runs (24 atoms): from 16 s (20 k-points) to 49 s (40 k-points) on 4 vCPUs (AMD EPYC), summing to 2.2 min.", "r²SCAN single point with band energies, 5 runs (cell with vacuum): from 2.3 min (72 atoms, 8 k-points, bands at 13 k-points) to 9.2 min (120 atoms, 4 k-points, bands at 14 k-points) on 16 vCPUs (AMD EPYC), summing to 19 min.", "r²SCAN single point with band energies, 2 runs (24 atoms, bands at 1 k-point): 15 s (16 k-points) and 23 s (36 k-points) on 4 vCPUs (AMD EPYC).", "HSE06 single point with band energies (24 atoms, 36 k-points, bands at 2 k-points): 53 s on 32 vCPUs (Intel Xeon).", "HSE06 single point, 5 runs (cell with vacuum): from 12 min (48 atoms, 3 k-points) to 49 min (72 atoms, 2 k-points) on 16 vCPUs (AMD EPYC), summing to 2.7 h.", "Together these used 65 vCPU-hours.", "These runs were for 8 cuts of its faces together."]}}